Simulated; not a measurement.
{"formula": "HgAlTeI", "space_group": "P3m1", "property": "relaxed structure and formation energy", "method": {"name": "r²SCAN+rVV10", "program": "our DFT code", "known_error": "On layered crystals in our tests, it missed measured formation enthalpies by 0.08 eV per atom and volumes by 1.9% on average. Its competing phases and elements may have used any of our builds. Put on one zero, their energies agreed within 0.13 meV per atom in nine of ten, but about one magnetic run in fifty ended in another state."}, "notes": ["A learned potential took the relaxation's first steps, and DFT finished it. No distortion of lower symmetry was looked for, except any that an order of spins or orbitals brings, so the crystal may be unstable against one.", "The values with spin–orbit coupling rest on a further run, with no atom moved. All the others leave it out. In our tests on six compounds, our DFT code and VASP differed by 0.01 eV per atom on average in the coupling's effect on the formation energy.", "The hull is built from a list of measured and predicted phases of these elements, in the same method. Most of those were relaxed by a learned potential and then loosely by DFT, which in a few left the potential's cell as it was.", "Our list of phases has no other structure of this formula, so none was compared.", "The gap in r²SCAN+rVV10 is typically 20 to 30% too narrow, by our tests.", "With spin–orbit coupling a gap in r²SCAN+rVV10 is usually too narrow, so it needn't be nearer the real one than the gap without."], "caution": "Some of these results are doubtful; see the notes after them.", "structure": {"cell": {"a": 4.113, "c": 9.678}, "sites": [["Hg", "1a", 0, 0, 0], ["Al", "1b", "1/3", "2/3", 0.4424], ["Te", "1c", "2/3", "1/3", 0.3167], ["I", "1b", "1/3", "2/3", 0.6981]], "relaxed_in": "r²SCAN+rVV10", "before_relaxation": {"source": "a calculated one from the Alexandria database", "space_group": "Cm", "cell": {"a": 7.244, "b": 4.183, "c": 11.274, "beta": 101.61}, "sites": [["Hg", "2a", 0, 0, 0], ["Al", "2a", 0.1998, 0, 0.576], ["Te", "2a", 0.5678, 0, 0.6867], ["I", "2a", 0.1292, 0, 0.3513]]}}, "values": {"formation_energy_eV_per_atom": -0.404, "energy_above_hull_meV_per_atom": 82, "cohesive_energy_eV_per_atom": 2.52, "band_gap_eV": 2.2, "gap_is_direct": false, "least_direct_gap_eV": 2.49, "density_g_per_cm3": 5.65, "volume_Å3_per_atom": 35.45, "magnetic_order": "none", "formation_energy_with_spin_orbit_eV_per_atom": -0.372, "band_gap_with_spin_orbit_eV": 1.83, "least_direct_gap_with_spin_orbit_eV": 2.2, "dimensions_of_bonding": 2, "is_polar": true, "nearest_neighbours_Å": {"Al–I": 2.47, "Al–Te": 2.67, "Hg–I": 3.77}, "neighbours": {"Hg": "3 I at 3.77 Å [HgI₃, with angles of 66°]", "Al": "1 I at 2.47 Å and 3 Te at 2.67 Å [AlITe₃ tetrahedron, angles 101 to 117°]", "Te": "3 Al at 2.67 Å", "I": "1 Al at 2.47 Å and 3 Hg at 3.77 Å"}, "shortest_distances_of_other_pairs_Å": {"Hg–Te": 3.88}, "lowest_mixture_of_other_formulas": [{"formula": "AlTeI", "space_group": "P2_1/c", "share_of_atoms": 0.75, "formation_energy_eV_per_atom": -0.648, "structure_is_by_analogy": true}, {"formula": "Hg", "share_of_atoms": 0.25}], "energy_above_that_mixture_meV_per_atom": 82}, "notes_on_the_results": {"notes": ["The crystal's relaxation moved far from the starting structure.", "The crystal's relaxation began in space group Cm with 4 atoms in the primitive cell, and ended within 0.03 Å of the higher symmetry of space group P3m1.", "Through its 3 I, Hg shares corners with 6 Hg (Hg–I–Hg 66°) and 3 Al. Through its 3 Te and 1 I, Al shares corners with 3 Hg and 6 Al (Al–Te–Al 101°).", "The strongest bonds, judged by their lengths, form layers, and the shortest contact between those is Hg–Te at 3.88 Å.", "The formation energy is relative to solid Hg, fcc Al, trigonal Te and solid I₂.", "No moments survive from a start with parallel spins.", "The band gap is indirect, from A to M. The least direct gap lies at M."]}, "run_times": {"relaxation_and_ground_state": ["The learned potential PET-MAD, first guess at the structure, which DFT may not use (4 atoms): 16 s on 4 vCPUs (AMD EPYC).", "Our DFT code, r²SCAN+rVV10 single point, 2 runs (4 atoms): 9 s (50 k-points) and 15 s (72 k-points, spin-polarised) on 4 vCPUs (Intel Xeon).", "Our DFT code, r²SCAN+rVV10 relaxation, 2 runs (4 atoms, 72 k-points): 17 s (5 steps) and 31 s (9 steps) on 4 vCPUs (Intel Xeon).", "Our DFT code, r²SCAN+rVV10 relaxation (4 atoms, 243 k-points, 6 steps): 8 s on 16 vCPUs (AMD EPYC).", "Our DFT code, r²SCAN+rVV10 single point with band energies, 2 runs (4 atoms, 72 k-points): 14 s (bands at 44 k-points) and 20 s (bands at 127 k-points) on 4 vCPUs (Intel Xeon).", "Our DFT code, r²SCAN+rVV10+SOC single point with band energies (4 atoms, 50 k-points, bands at 10 k-points): 21 s on 4 vCPUs (Intel Xeon).", "Our DFT code, r²SCAN+rVV10+SOC single point with band energies (4 atoms, 50 k-points, with a search for the band edges over many further k-points): 9 s on 16 vCPUs (Intel Xeon).", "Together these used 14 vCPU-minutes."]}}